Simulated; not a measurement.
{"formula": "Sc2HfIr3Ge3", "space_group": "Amm2", "property": "relaxed structure and formation energy", "method": {"name": "r²SCAN", "program": "dft", "known_error": "On alloys and other crystals with few anions or none in our tests, it missed measured formation enthalpies by 0.05 eV per atom and volumes by 1.5% on average. Its competing phases and elements may have used any of our builds. Put on one zero, their energies agreed within 0.13 meV per atom in nine of ten, but about one magnetic run in fifty ended in another state."}, "notes": ["A learned potential took the relaxation's first steps, and DFT finished it. No distortion of lower symmetry was looked for, except any that an order of spins or orbitals brings, so the crystal may be unstable against one.", "The values with spin–orbit coupling rest on a further run, with no atom moved. All the others leave it out.", "The hull is built from a list of measured and predicted phases of these elements, in the same method. Most of those were relaxed by a learned potential and then loosely by DFT, which in a few left the potential's cell as it was.", "In our tests the cohesive energies of 22 transition metals missed by 0.4 eV per atom on average, and a compound carries its elements' errors in proportion.", "The states at the Fermi level are averaged over about 0.1 eV.", "A label such as Ir1 counts that element's sites, in the structure's order.", "The formation energy is relative to hcp Sc (ferromagnetic in r²SCAN, unlike the real metal; the moments lower that metal by about 40 meV per Sc atom), hcp Hf, fcc Ir and diamond Ge.", "Our list of phases has no other structure of this formula, so none was compared."], "values": {"formation_energy_eV_per_atom": -0.989, "energy_above_hull_meV_per_atom": 0, "cohesive_energy_eV_per_atom": 6.26, "band_gap_eV": 0.0, "states_at_fermi_level_per_eV_per_atom": 0.37, "unenhanced_sommerfeld_coefficient_mJ_per_K2_per_mol_of_atoms": 0.86, "density_g_per_cm3": 11.97, "volume_Å3_per_atom": 16.39, "magnetic_order": "none", "formation_energy_with_spin_orbit_eV_per_atom": -0.981, "band_gap_with_spin_orbit_eV": 0.0, "states_at_fermi_level_with_spin_orbit_per_eV_per_atom": 0.37, "dimensions_of_bonding": 3, "is_polar": true, "nearest_neighbours_Å": {"Ir–Ge": 2.53, "Sc–Ge": 2.77, "Hf–Ge": 2.79}, "neighbours": {"Sc": "5 Ge (4 at 2.77 and 1 at 2.79 Å), 6 Ir (2 at 2.93, 2 at 3.13 and 2 at 3.14 Å), 2 Sc at 3.40 Å and 2 Hf at 3.41 Å", "Hf": "5 Ge (4 at 2.79 and 1 at 2.82 Å), 6 Ir (2 at 2.91 and 4 at 3.11 Å) and 4 Sc at 3.41 Å", "Ir1": "4 Ge at 2.54 Å, 2 Ir at 2.82 Å, 2 Hf at 2.91 Å and 4 Sc at 3.13 Å", "Ir2": "4 Ge (1 at 2.53 and 3 at 2.54 Å), 2 Ir at 2.77 and 2.82 Å, 4 Sc (2 at 2.93 and 2 at 3.14 Å) and 2 Hf at 3.11 Å", "Ge1": "6 Ir at 2.54 Å, 2 Sc at 2.79 Å and 1 Hf at 2.82 Å", "Ge2": "3 Ir (1 at 2.53 and 2 at 2.54 Å), 4 Sc at 2.77 Å and 2 Hf at 2.79 Å"}, "shortest_distances_of_other_pairs_Å": {"Ge–Ge": 3.78, "Hf–Hf": 3.92}, "lowest_mixture_of_other_formulas": [{"formula": "ScIrGe", "space_group": "Pnma", "share_of_atoms": 0.667, "formation_energy_eV_per_atom": -1.035, "structure_is_from": "the Materials Project"}, {"formula": "HfIrGe", "space_group": "Pnma", "share_of_atoms": 0.333, "formation_energy_eV_per_atom": -0.895, "structure_is_from": "the Materials Project"}], "energy_above_that_mixture_meV_per_atom": -1}, "structure": {"cell": {"a": 3.92, "b": 11.423, "c": 6.587}, "sites": [["Sc", "4d", 0, 0.2122, 0], ["Hf", "2a", 0, 0, 0.3632], ["Ir", "2b", 0.5, 0, 0.0356], ["Ir", "4e", 0.5, 0.1213, 0.6631], ["Ge", "2a", 0, 0, 0.7911], ["Ge", "4e", 0.5, 0.1685, 0.2873]], "relaxed_in": "r²SCAN", "before_relaxation": {"source": "a calculated one from the Open Quantum Materials Database", "space_group": "Amm2", "cell": {"a": 3.938, "b": 11.499, "c": 6.63}, "sites": [["Sc", "4d", 0, 0.2113, 0], ["Hf", "2a", 0, 0, 0.3648], ["Ir", "2b", 0.5, 0, 0.0369], ["Ir", "4e", 0.5, 0.1217, 0.6634], ["Ge", "2a", 0, 0, 0.7909], ["Ge", "4e", 0.5, 0.1685, 0.288]]}}, "notes_on_the_results": {"notes": ["No lower state came from starting with parallel spins."]}, "run_times": {"relaxation_and_ground_state": ["The learned potential PET-MAD, first guess at the structure, which DFT may not use (9 atoms): 11 s on 4 vCPUs (AMD EPYC).", "r²SCAN single point, 5 runs (9 atoms): from 17 s (224 k-points, light settings) to 42 s (648 k-points) on 4 vCPUs (AMD EPYC), summing to 2.3 min.", "r²SCAN relaxation, 2 runs (9 atoms): 13 s (240 k-points, 6 steps) and 19 s (648 k-points, 4 steps) on 16 vCPUs (AMD EPYC).", "r²SCAN single point with band energies (9 atoms, 300 k-points, bands at 247 k-points): 17 s on 16 vCPUs (AMD EPYC).", "r²SCAN single point with density of states (9 atoms, 150 k-points, 1,200-point k-mesh for the density of states): 13 s on 16 vCPUs (AMD EPYC).", "r²SCAN+SOC single point with density of states (9 atoms, 150 k-points, 1,200-point k-mesh for the density of states): 50 s on 16 vCPUs (AMD EPYC).", "Together these used 40 vCPU-minutes."]}}